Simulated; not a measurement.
{"formula": "Ca2Ir4Ga3Ge", "space_group": "P-4m2", "property": "plasma frequency and Fermi velocity", "method": {"name": "r²SCAN", "program": "The DFT code and BoltzTraP2 26.3.1", "known_error": "In our tests on 28 metals, its plasma frequencies missed the measured ones by 13% in the median and were mostly too high, most of all in the magnets Fe and FeSn, at 1.7 and 2.6 times the measured."}, "notes": ["BoltzTraP2 interpolated the bands from 288 irreducible k-points. The sums over the Fermi surface are at 300 K, without spin–orbit coupling. The plasma frequency is Drude's, unscreened. All electrons are taken to have one mean free path λ, which isn't calculated. Correlations that make electrons heavier are left out."], "values": {"plasma_frequency_eV": 3.95, "rms_fermi_velocity_1e5_m_per_s": 5.3, "resistivity_times_mean_free_path_1e-16_ohm_m2": 17.4, "lowest_plasma_frequency_eV": 2.64, "highest_plasma_frequency_eV": 4.47, "resistivity_times_mean_free_path_along_best_axis_1e-16_ohm_m2": 13.8, "resistivity_times_mean_free_path_along_worst_axis_1e-16_ohm_m2": 36.4}, "structure": {"cell": {"a": 4.286, "c": 9.918}, "sites": [["Ca", "2g", 0, 0.5, 0.2355], ["Ir", "1a", 0, 0, 0], ["Ir", "1b", 0.5, 0.5, 0], ["Ir", "2g", 0, 0.5, 0.6242], ["Ga", "1c", 0.5, 0.5, 0.5], ["Ga", "2g", 0, 0.5, 0.8739], ["Ge", "1d", 0, 0, 0.5]], "relaxed_in": "r²SCAN", "starting_structure": "a calculated one from the Alexandria database"}, "ground_state": {"method": "r²SCAN", "program": "dft", "energy_above_hull_meV_per_atom": 45, "magnetic_order": "none"}, "notes_on_the_results": {"notes": ["The plasma frequency is 4.47 eV in the ab plane and 2.64 along c, with a root mean square of 3.95. On their own k-mesh, these sums have 0.39 states per eV and atom at the Fermi level.", "The resistivity times λ is 13.8 × 10⁻¹⁶ Ω m² in the ab plane and 36.4 along c, with a harmonic mean of 17.4."]}, "run_times": {"this_property": ["r²SCAN single point with band energies (10 atoms, 256 k-points, bands at 50 k-points): 32 s on 4 vCPUs (AMD EPYC).", "r²SCAN single point with band energies, 4 runs (10 atoms, 256 k-points): from 17 s (bands at 126 k-points) to 29 s (bands at 320 k-points) on 16 vCPUs (AMD EPYC), summing to 92 s.", "BoltzTraP2, band interpolation and Boltzmann transport, 3 runs (10 atoms, 8 bands): from 4 s (50 irreducible k-points) to 4 s (288 irreducible k-points) on 4 vCPUs (Intel Xeon), summing to 12 s.", "Together these used 27 vCPU-minutes."]}}